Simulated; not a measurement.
{"formula": "Ba6TeS4", "space_group": "Cmcm", "property": "electric field gradients and quadrupole couplings", "method": {"name": "r²SCAN+rVV10", "program": "dft", "known_error": "In our tests on 74 crystals, none a known magnet or with a U, 83 quadrupole couplings lay typically 10% from the measured ones, but small ones can be far off, and in four salts with nearly degenerate d orbitals Fe's Mössbauer splittings were mostly 1.6 to 3 times too large."}, "notes": ["The gradients are for atoms at rest. Vzz is the tensor's principal value of largest size. A coupling is the size of eQVzz/h, for the isotope's tabulated quadrupole moment Q (Stone, IAEA, INDC(NDS)-0833, 2021). A site's number counts its element's sites in the structure's order.", "Spin–orbit coupling is left out, which can move the gradients at and beside Te. In our tests it moved some heavy elements' by next to nothing, and Bi's in Bi₂Se₃ by over half.", "The gradients are those of the magnetic state, whose order, uneven filling of the orbitals or slight distortion can give a site a gradient or an asymmetry that the structure's symmetry forbids. Where it makes a site's atoms differ, the largest is given. An NQR line leaves out the hyperfine field of that order, which would split it."], "caution": "Some of these results are doubtful; see the notes after them.", "structure": {"cell": {"a": 4.577, "b": 14.937, "c": 23.106}, "sites": [["Ba", "4a", 0, 0, 0], ["Ba", "4c", 0, 0.1643, 0.25], ["Ba", "8f", 0, 0.2732, 0.5809], ["Ba", "8f", 0, 0.4605, 0.1589], ["Te", "4c", 0, 0.8423, 0.25], ["S", "8f", 0, 0.093, 0.1236], ["S", "8f", 0, 0.3624, 0.0416]], "relaxed_in": "r²SCAN+rVV10", "starting_structure": "a calculated one from the Alexandria database"}, "values": {"sites": {"Ba1": {"Vzz_1e21_V_per_m2": -1.54, "asymmetry": 0.58, "isotope": "137Ba", "quadrupole_coupling_size_MHz": 8.76, "highest_NQR_line_MHz": 4.62}, "Ba2": {"Vzz_1e21_V_per_m2": -6.73, "asymmetry": 0.16, "isotope": "137Ba", "quadrupole_coupling_size_MHz": 38.4, "highest_NQR_line_MHz": 19.3}, "Ba3": {"Vzz_1e21_V_per_m2": 10.1, "asymmetry": 0.18, "isotope": "137Ba", "quadrupole_coupling_size_MHz": 57.7, "highest_NQR_line_MHz": 29.0}, "Ba4": {"Vzz_1e21_V_per_m2": 1.92, "asymmetry": 0.23, "isotope": "137Ba", "quadrupole_coupling_size_MHz": 11.0, "highest_NQR_line_MHz": 5.53}, "Te": {"Vzz_1e21_V_per_m2": -7.63, "asymmetry": 0.97}, "S1": {"Vzz_1e21_V_per_m2": -0.52, "asymmetry": 0.43, "Vzz_axis": "along c", "isotope": "33S", "quadrupole_coupling_size_MHz": 0.868, "highest_NQR_line_MHz": 0.448}, "S2": {"Vzz_1e21_V_per_m2": -0.4, "asymmetry": 0.37, "Vzz_axis": "at 43° to its shortest bond (to Ba)", "isotope": "33S", "quadrupole_coupling_size_MHz": 0.68, "highest_NQR_line_MHz": 0.347}}}, "ground_state": {"method": "r²SCAN+rVV10", "program": "dft", "energy_above_hull_meV_per_atom": 38, "magnetic_order": "antiferromagnetic"}, "notes_on_the_results": {"notes": ["By Löwdin's projections, S1's p orbital along the axis of Vzz holds 1.60 electrons, and the two across it 1.60 each on average; S2's p orbital along the axis of Vzz holds 1.60 electrons, and the two across it 1.60 each on average. These counts move charge from anions to cations, so they compare only between sites with like neighbours, and to about 0.03 electron. In our tests an imbalance of under 0.2 electron followed the gradient poorly.", "At Ba1, Ba2, Ba3, Ba4 and Te, a coarser mesh of k-points may change the gradient by up to a quarter, or by 0.04 × 10²¹ V/m² where it is small.", "Where the asymmetry is near 1, Vzz's sign and axis say little.", "The remaining notes are on the crystal's structure and ground state.", "Each spin is spread over several atoms or lies between them. The spin density's absolute value adds up to 0.86 μB per formula unit, and the moments within atomic spheres, without their signs, to 0.09. The state that counts as parallel spins has a net moment of 0.98 μB per formula unit. DFT often gives a metal weak moments that the real one lacks, so this one's may not be real.", "Another opposed order of its spins, which wasn't relaxed, may lie as low, and would have somewhat different moments and bands."]}, "run_times": {"this_property": ["r²SCAN+rVV10 single point with electric field gradients, 2 runs (44 atoms, spin-polarised): 4.7 min (48 k-points) and 26 min (80 k-points) on 16 vCPUs (Intel Xeon).", "r²SCAN+rVV10 single point (44 atoms, 80 k-points, spin-polarised): 12 min on 16 vCPUs (Intel Xeon).", "Together these used 11 vCPU-hours."]}}